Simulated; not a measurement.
{"formula": "NaTl2InI4", "space_group": "P2/m", "property": "relaxed structure and formation energy", "method": {"name": "r²SCAN+rVV10", "program": "our DFT code"}, "notes": ["A learned potential took the relaxation's first steps, and DFT finished it. No distortion of lower symmetry was looked for, except any that an order of spins or orbitals brings, so the crystal may be unstable against one.", "The values with spin–orbit coupling rest on a further run, with no atom moved. All the others leave it out. In our tests on six compounds, our DFT code and VASP differed by 0.01 eV per atom on average in the coupling's effect on the formation energy.", "The hull is built from a list of measured and predicted phases of these elements, in the same method. Most of those were relaxed by a learned potential and then loosely by DFT, which in a few left the potential's cell as it was.", "Without spin–orbit coupling, which lowers free atoms of Tl, Pb, Bi and Po, the cohesive energy is too high.", "A label such as Tl1 counts that element's sites, in the structure's order.", "The formation energy is relative to bcc Na, hcp Tl, fcc In and solid I₂.", "Our list of phases has no other structure of this formula, so none was compared.", "Without spin–orbit coupling, the gap in r²SCAN+rVV10 of a halide of Tl or Pb is typically about 10% too narrow.", "With spin–orbit coupling a gap in r²SCAN+rVV10 is usually too narrow, so it needn't be nearer the real one than the gap without."], "values": {"formation_energy_eV_per_atom": -0.824, "energy_above_hull_meV_per_atom": 36, "cohesive_energy_eV_per_atom": 2.61, "band_gap_eV": 1.62, "gap_is_direct": false, "least_direct_gap_eV": 1.68, "density_g_per_cm3": 5.53, "volume_Å3_per_atom": 39.55, "magnetic_order": "none", "formation_energy_with_spin_orbit_eV_per_atom": -0.774, "band_gap_with_spin_orbit_eV": 1.4, "least_direct_gap_with_spin_orbit_eV": 1.47, "dimensions_of_bonding": 3, "is_polar": false, "nearest_neighbours_Å": {"Na–I": 3.27, "In–I": 3.39, "Tl–I": 3.43}, "neighbours": {"Na": "6 I (2 at 3.27 and 4 at 3.29 Å) [NaI₆ octahedron, angles 87 to 93°]", "Tl1": "6 I at 3.43 Å [TlI₆ octahedron, angles 86 to 94°]", "Tl2": "6 I (4 at 3.53 and 2 at 3.54 Å) [TlI₆ octahedron, angles 85 to 95°]", "In": "6 I (4 at 3.39 and 2 at 3.40 Å) [InI₆ octahedron, angles 86 to 94°]", "I1": "1 Na at 3.27 Å, 2 In at 3.39 Å and 3 Tl (2 at 3.43 and 1 at 3.54 Å)", "I2": "2 Na at 3.29 Å, 1 In at 3.40 Å and 3 Tl (1 at 3.43 and 2 at 3.53 Å)"}, "lowest_mixture_of_other_formulas": [{"formula": "TlI", "space_group": "Cmcm", "share_of_atoms": 0.5, "formation_energy_eV_per_atom": -0.724, "structure_is_from": "the Materials Project"}, {"formula": "InI", "space_group": "Cmcm", "share_of_atoms": 0.25, "formation_energy_eV_per_atom": -0.522, "structure_is_from": "the Materials Project"}, {"formula": "NaI", "space_group": "Fm-3m", "share_of_atoms": 0.25, "formation_energy_eV_per_atom": -1.472, "structure_is_from": "the Materials Project"}], "energy_above_that_mixture_meV_per_atom": 36}, "structure": {"cell": {"a": 8.367, "b": 4.775, "c": 8.374, "beta": 108.99}, "sites": [["Na", "1a", 0, 0, 0], ["Tl", "1f", 0, 0.5, 0.5], ["Tl", "1g", 0.5, 0, 0.5], ["In", "1e", 0.5, 0.5, 0], ["I", "2m", 0.2425, 0, 0.7619], ["I", "2n", 0.2333, 0.5, 0.2312]], "relaxed_in": "r²SCAN+rVV10", "before_relaxation": {"source": "a calculated one from the Alexandria database", "space_group": "P2/m", "cell": {"a": 8.515, "b": 4.888, "c": 8.524, "beta": 109.24}, "sites": [["Na", "1a", 0, 0, 0], ["Tl", "1f", 0, 0.5, 0.5], ["Tl", "1g", 0.5, 0, 0.5], ["In", "1e", 0.5, 0.5, 0], ["I", "2m", 0.2428, 0, 0.7621], ["I", "2n", 0.2345, 0.5, 0.2321]]}}, "notes_on_the_results": {"notes": ["Through its 6 I, Na shares edges with 2 Na, 6 Tl and 4 In, and corners with 6 Tl. Through its 6 I, Tl1 shares edges with 4 Na, 6 Tl and 2 In, and corners with 6 In. Through its 6 I, Tl2 shares edges with 2 Na, 6 Tl and 4 In, and corners with 6 Na. Through its 6 I, In shares edges with 4 Na, 6 Tl and 2 In, and corners with 6 Tl.", "No moments survive from a start with parallel spins.", "The band gap is indirect, from Γ to the zone-boundary point k = (0.5, 0.5, −0.5). The least direct gap lies at Γ. Here k is in the reciprocal axes of the conventional cell."], "on_the_method": {"known_error": "On compounds with a large volume per atom in our tests, it missed measured formation enthalpies by 0.06 eV per atom and volumes by 1.7% on average. Its competing phases and elements may have used any of our builds. Put on one zero, their energies agreed within 0.13 meV per atom in nine of ten, but about one magnetic run in fifty ended in another state."}}, "run_times": {"relaxation_and_ground_state": ["The learned potential PET-MAD, first guess at the structure, which DFT may not use (8 atoms): 10 s on 4 vCPUs (Intel Xeon).", "Our DFT code, r²SCAN+rVV10 single point, 2 runs (8 atoms): 6 s (16 k-points) and 17 s (32 k-points, spin-polarised) on 4 vCPUs (Intel Xeon).", "Our DFT code, r²SCAN+rVV10 relaxation (8 atoms, 32 k-points, 5 steps): 35 s on 4 vCPUs (Intel Xeon).", "Our DFT code, r²SCAN+rVV10 relaxation (8 atoms, 120 k-points, 4 steps): 18 s on 16 vCPUs (Intel Xeon).", "Our DFT code, r²SCAN+rVV10 single point with band energies (8 atoms, 32 k-points, bands at 88 k-points): 10 s on 16 vCPUs (Intel Xeon).", "Our DFT code, r²SCAN+rVV10 single point with band energies (8 atoms, 32 k-points, bands at 32 k-points): 16 s on 4 vCPUs (Intel Xeon).", "Our DFT code, r²SCAN+rVV10+SOC single point with band energies, 2 runs (8 atoms, 16 k-points): 8 s (bands at 11 k-points) and 26 s (with a search for the band edges over many further k-points) on 16 vCPUs (Intel Xeon).", "Together these used 22 vCPU-minutes."]}}